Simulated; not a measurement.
{"formula": "Sr2CeTaO6", "space_group": "P2_1/c", "property": "relaxed structure and formation energy", "method": {"name": "r²SCAN+U (U = 1 eV on Ce)", "program": "dft", "known_error": "On oxides and halides of Ce and uranium in our tests, it missed measured formation enthalpies by 0.04 eV per atom on average."}, "notes": ["A learned potential took the relaxation's first steps, and DFT finished it. No distortion of lower symmetry was looked for, except any that an order of spins or orbitals brings, so the crystal may be unstable against one.", "The values with spin–orbit coupling rest on a further run, with no atom moved and the spins started along c. All the others leave it out.", "The hull is built from a list of measured and predicted phases of these elements, in the same method. Most of those were relaxed by a learned potential and then loosely by DFT, which in a few left the potential's cell as it was.", "The energies of the metals with a U, and of O₂, F₂ and Cl₂, each have a shift that is fitted to measured formation enthalpies.", "A label such as O1 counts that element's sites, in the structure's order.", "The formation energy is relative to fcc Sr (ferromagnetic in r²SCAN, unlike the real metal; the moments lower that metal by about 8 meV per Sr atom), Ce's fitted energy, bcc Ta and O₂'s fitted energy.", "The electrons with a U may settle in several states, and this is the lowest that a search found in this cell. The moment on Ce is the spin alone, without the orbital moment, which opposes the spin and is usually larger.", "The formation energy isn't corrected for spin–orbit coupling.", "In our tests on UO₂, CeO₂ and CeF₃, the gap in r²SCAN+U was about 1 to 3 eV too narrow (against the measured gaps in Chen and Kaltsoyannis, J. Phys. Chem. C 126, 11426, 2022; Lukens et al., Chemical Science, 2023; and Itoh et al., Journal of Luminescence, 2009).", "r²SCAN+U can choose the wrong magnetic order, or give one to a crystal that really has none."], "caution": "Some of these results are doubtful; see the notes after them.", "structure": {"cell": {"a": 5.877, "b": 6.034, "c": 10.221, "beta": 124.8}, "sites": [["Sr", "4e", 0.2604, 0.0452, 0.7482], ["Ce", "2a", 0, 0, 0], ["Ta", "2d", 0.5, 0, 0.5], ["O", "4e", 0.1766, 0.0375, 0.2731], ["O", "4e", 0.2732, 0.6852, 0.047], ["O", "4e", 0.3764, 0.2278, 0.0568]], "relaxed_in": "r²SCAN+U (U = 1 eV on Ce)", "before_relaxation": {"source": "a calculated one from the Alexandria database", "space_group": "P2_1/c", "cell": {"a": 5.916, "b": 6.058, "c": 10.28, "beta": 124.83}, "sites": [["Sr", "4e", 0.2599, 0.0436, 0.7487], ["Ce", "2a", 0, 0, 0], ["Ta", "2d", 0.5, 0, 0.5], ["O", "4e", 0.1776, 0.0351, 0.2709], ["O", "4e", 0.271, 0.6883, 0.0456], ["O", "4e", 0.3705, 0.2268, 0.0543]]}}, "values": {"formation_energy_eV_per_atom": -3.481, "energy_above_hull_meV_per_atom": 0, "band_gap_eV": 1.24, "gap_is_direct": true, "least_direct_gap_eV": 1.24, "density_g_per_cm3": 6.61, "volume_Å3_per_atom": 14.88, "magnetic_order": "ferromagnetic", "kind_of_order_is_decided_in_this_method": false, "net_moment_μB_per_formula_unit": 1.0, "band_gap_with_spin_orbit_eV": 1.17, "dimensions_of_bonding": 3, "is_polar": false, "nearest_neighbours_Å": {"Ta–O": 2.0, "Ce–O": 2.35, "Sr–O": 2.5}, "neighbours": {"Sr": "8 O at 2.50 to 3.03 Å [1 more O at 3.47 Å]", "Ce": "6 O (2 at 2.35, 2 at 2.37 and 2 at 2.38 Å) [CeO₆ octahedron, angles 86 to 94°]", "Ta": "6 O (4 at 2.00 and 2 at 2.01 Å) [TaO₆ octahedron]", "O1": "1 Ta at 2.00 Å, 1 Ce at 2.37 Å and 2 Sr at 2.50 and 2.61 Å", "O2": "1 Ta at 2.00 Å, 1 Ce at 2.35 Å and 3 Sr (1 at 2.52, 1 at 2.83 and 1 at 2.98 Å)", "O3": "1 Ta at 2.01 Å, 1 Ce at 2.38 Å and 3 Sr (1 at 2.53, 1 at 2.77 and 1 at 3.03 Å)"}, "shortest_distances_of_other_pairs_Å": {"Sr–Ce": 3.45, "Sr–Ta": 3.46}, "lowest_mixture_of_other_formulas": [{"formula": "Sr4Ta2O9", "space_group": "P2_1/c", "share_of_atoms": 0.75, "formation_energy_eV_per_atom": -3.365, "structure_is_from": "Alexandria"}, {"formula": "Ce2O3", "space_group": "Ia-3", "share_of_atoms": 0.25, "formation_energy_eV_per_atom": -3.795, "structure_is_from": "the Materials Project"}], "energy_above_that_mixture_meV_per_atom": -8}, "notes_on_the_results": {"notes": ["The lowest orders that were compared lie within 1 meV per magnetic atom of each other, so in this method the crystal would order only below about 10 K, if at all, unless other pairs of spins couple more strongly.", "Through its 8 O, Sr shares faces with 1 Ce and 1 Ta, edges with 4 Sr, 2 Ce and 2 Ta, and corners with 6 Sr, 1 Ce and 1 Ta. Through its 6 O, Ce shares faces with 2 Sr, edges with 4 Sr, and corners with 2 Sr and 6 Ta. Through its 6 O, Ta shares faces with 2 Sr, edges with 4 Sr, and corners with 2 Sr and 6 Ce.", "Learned potentials relaxed some other structures of this formula and put them higher, and DFT didn't calculate them. The nearest is in space group Fm-3m, and is estimated to lie about 105 meV per atom higher.", "The relaxed crystal is itself among the listed phases, one built by analogy with a form of Sr₂NdTaO₆.", "The magnetic order is undecided, since the lowest states are too close to rank with confidence.", "The gap depends on the order: in r²SCAN+U and on the same k-points, another state, with opposed spins and no net moment, has a gap that is 0.05 eV wider.", "Occupations of the f shells' natural orbitals, out of 1 for each spin, with U = 1 eV on Ce: Ce, majority 0.99, 0.04 × 3, 0.01 × 3 and minority 0.03 × 3, 0.01 × 3, 0.00.", "The band gap is direct, at Γ. Both edges of the gap belong to the majority spin."]}, "run_times": {"relaxation_and_ground_state": ["The learned potential PET-MAD, first guess at the structure, which DFT may not use (20 atoms): 11 s on 4 vCPUs (Intel Xeon).", "r²SCAN+U single point, 10 runs (20 atoms): from 17 s (24 k-points, light settings) to 68 s (24 k-points, spin-polarised, light settings) on 4 vCPUs, summing to 8.1 min.", "r²SCAN+U single point, 10 runs (spin-polarised): from 16 s (40 atoms, 12 k-points, light settings) to 3.6 min (40 atoms, 72 k-points) on 16 vCPUs, summing to 8.8 min.", "r²SCAN+U search for the lowest filling of the orbitals, 2 runs (20 atoms, 8 k-points, spin-polarised, light settings): 12 to 26 s each on 4 vCPUs.", "r²SCAN+U relaxation (20 atoms, 72 k-points, spin-polarised, 7 steps): 3.6 min on 16 vCPUs (Intel Xeon).", "r²SCAN+U single point with band energies, 3 runs (20 atoms, spin-polarised): from 20 s (24 k-points, bands at 15 k-points) to 80 s (144 k-points, bands at 21 k-points) on 16 vCPUs (Intel Xeon), summing to 3.0 min.", "r²SCAN+U+SOC single point with band energies (20 atoms, 24 k-points, bands at 15 k-points): 71 s on 16 vCPUs (AMD EPYC).", "Together these used 5.0 vCPU-hours."]}}